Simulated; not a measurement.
{"formula": "SrFe12O19", "space_group": "P6_3/mmc", "property": "relaxed structure and ground state", "method": {"name": "PBE", "program": "dft", "in_general": "The crystal is relaxed with density functional theory in a plane-wave PAW code, using PBE, a GGA functional, with spin. DFT starts from a learned potential's guess (PET-MAD or PET-OMat) where that lies near the starting structure, and from the starting structure too where the guess goes far. A few collinear magnetic orders are tried wherever a moment survives, and the relaxation keeps the starting symmetry unless such an order lowers it. All this is at 0 K, for perfectly ordered crystals, without zero-point energy, spin–orbit coupling, a Hubbard U or long-range dispersion forces.", "caveats": ["The ground state's runs didn't search the filling of the open d or f shell, so a state of lower energy, perhaps with a gap, may have been missed."]}, "structure": {"cell": {"a": 5.781, "c": 22.83}, "sites": [["Sr", "2c", "1/3", "2/3", 0.25], ["Fe", "2a", 0, 0, 0], ["Fe", "2b", 0, 0, 0.25], ["Fe", "4f", "1/3", "2/3", 0.5247], ["Fe", "4f", "1/3", "2/3", 0.6899], ["Fe", "12k", 0.1668, 0.3336, 0.1072], ["O", "4e", 0, 0, 0.1521], ["O", "4f", "1/3", "2/3", 0.0574], ["O", "6h", 0.818, 0.636, 0.25], ["O", "12k", 0.1518, 0.3036, 0.5523], ["O", "12k", 0.4947, 0.9894, 0.1502]], "relaxed_in": "PBE", "starting_structure": "a measured one from the Crystallography Open Database", "before_relaxation": {"space_group": "P6_3/mmc", "cell": {"a": 5.886, "c": 23.054}, "sites": [["Sr", "2c", "1/3", "2/3", 0.25], ["Fe", "2a", 0, 0, 0], ["Fe", "2b", 0, 0, 0.25], ["Fe", "4f", "1/3", "2/3", 0.5258], ["Fe", "4f", "1/3", "2/3", 0.6902], ["Fe", "12k", 0.1674, 0.3348, 0.1091], ["O", "4e", 0, 0, 0.1527], ["O", "4f", "1/3", "2/3", 0.0602], ["O", "6h", 0.8185, 0.637, 0.25], ["O", "12k", 0.1596, 0.3192, 0.5553], ["O", "12k", 0.4871, 0.9742, 0.1533]]}}, "values": {"volume_Å3_per_atom": 10.33, "density_g_per_cm3": 5.34, "formation_energy_eV_per_atom": -1.36, "band_gap_eV": 0.0, "magnetic_order": "antiferromagnetic", "net_spin_moment_μB_per_formula_unit": 0.0, "largest_atomic_spin_moment_μB": 3.42}, "measured": ["Measured at 293 K: a = 5.886 Å and c = 23.054 Å (Lepoittevin, Journal of Solid State Chemistry, 2016; COD 1561394). The relaxed volume is 4.5% smaller. In the measured cell, the relaxed fractional coordinates put every atom within 0.11 Å of its measured place. One Fe atom's 6 nearest O in the measured crystal lie at a mean of 2.07 Å, and in the relaxed one the same atoms lie at a mean of 1.93 Å. Either the calculation or the measurement may be at fault, since published coordinates are often much less sure than the cell."], "notes_on_the_results": {"notes": ["Relaxed SrFe₁₂O₁₉: space group P6_3/mmc, 64 atoms in the primitive cell, 10.33 Å³ per atom, 5.34 g/cm³", "Neighbours: Sr has 12 O (6 at 2.79 and 6 at 2.89 Å) [SrO₁₂ anticuboctahedron]. Fe1 has 6 O at 1.93 Å [FeO₆ octahedron, angles 86 to 94°]. Fe2 has 5 O (3 at 1.82 and 2 at 2.24 Å) [distorted FeO₅ trigonal bipyramid]. Fe3 has 4 O (1 at 1.87 and 3 at 1.92 Å) [FeO₄ tetrahedron]. Fe4 and Fe5 have 6 O at 1.91 to 2.04 Å [FeO₆ octahedron, angles 80 to 100°]. O1 has 4 Fe (3 at 1.96 and 1 at 2.24 Å). O2 and O4 have 4 Fe at 1.87 to 2.03 Å. O3 has 3 Fe (1 at 1.82 and 2 at 2.04 Å) and 2 Sr at 2.89 Å. O5 has 3 Fe (2 at 1.91 and 1 at 1.95 Å) and 1 Sr at 2.79 Å. The shortest Fe–Fe distance is 2.74 Å and Sr–Fe 3.34 Å.", "Formation energy: −1.360 eV per atom, from fcc Sr (space group Fm-3m), ferromagnetic bcc Fe (space group Im-3m) and O₂ molecules.", "Magnetism: undecided, since the runs disagree on how the lowest states rank. One has a net moment of 4.7 μB per formula unit, and the results here are for another, which is antiferromagnetic, with no net moment. Spins are parallel out to 2.89 Å, and opposed in half of the Fe1–Fe5 pairs at 2.96 Å and in none of the Fe1–Fe3 pairs at 3.39 Å. The moments within atomic spheres, whose radii are about 0.4 of each atom's shortest bond and so grow with it, are Fe1 ±1.04; Fe2 ±3.11; Fe3 ±3.24 and ±3.11; Fe4 ±3.42 and ±2.97; Fe5 ±3.37 and ±1.09; O1 ±0.35 and ±0.05; O2 ±0.09 and ±0.05; O3 ±0.04; O4 ±0.09 and 0.00; O5 ±0.13 and 0.00 μB.", "This is the lowest state found from 95 collinear starts. On the structure to which parallel spins first relaxed, rougher runs with fewer k-points give the states these energies in meV per Fe, by the share of pairs that are opposed: none of Fe4–Fe4 at 2.72 Å, none of Fe1–Fe5 at 2.92 Å, all of Fe4–Fe5 at 3.44 Å and all of Fe2–Fe4 at 3.58 Å (1.0 to 3.4 μB on Fe), −97; none of Fe4–Fe4 at 2.72 Å, none of Fe1–Fe5 at 2.92 Å, half of Fe4–Fe5 at 3.44 Å and all of Fe2–Fe4 at 3.58 Å (1.0 to 3.3 μB on Fe), −94; none of Fe4–Fe4 at 2.72 Å, none of Fe1–Fe5 at 2.92 Å, none of Fe4–Fe5 at 3.44 Å and all of Fe2–Fe4 at 3.58 Å, −91; this order (none of Fe4–Fe4 at 2.72 Å, half of Fe1–Fe5 at 2.92 Å, all of Fe4–Fe5 at 3.44 Å and all of Fe2–Fe4 at 3.58 Å), −64; all of Fe4–Fe4 at 2.72 Å, none of Fe1–Fe5 at 2.92 Å, all of Fe4–Fe5 at 3.44 Å and half of Fe2–Fe4 at 3.58 Å (1.0 to 3.3 μB on Fe), −59; parallel, 0. With each relaxed and with the full k-points, this state lies 46 meV per Fe below parallel spins. The order that is lowest in the list ends 31 meV per Fe above this one. The list leaves out further states, from −88 up.", "Parallel spins gain 37 meV per Fe when they are relaxed from the opposed order's symmetrised structure and larger moments. That shifts atoms by up to 0.12 Å, and the gain includes any tilts or other moves that come with it. The comparison of the orders is with that state.", "This order shifts atoms by up to 0.08 Å, which is averaged out in the structure above. Before that averaging, Fe2 has 5 O (3 at 1.83, 1 at 2.11 and 1 at 2.36 Å); half of Fe5 has 6 O at 1.95 to 2.10 Å and half has 6 O at 1.88 to 1.99 Å; half of Fe4 has 6 O (3 at 1.88 and 3 at 2.08 Å) and half has 6 O at 2.01 Å.", "Band gap (PBE): none, so it is a metal. The density of states at the Fermi level, averaged over about 0.1 eV, is 0.63 per eV per atom."]}, "run_times": {"this_calculation": ["The learned potential PET-OMat, first guess at the structure, which DFT may not use (64 atoms): 16 s on 4 vCPUs (Intel Xeon).", "PBE single point, 3 runs (64 atoms): from 31 s (50 k-points, light settings) to 85 s (16 k-points, spin-polarised) on 4 vCPUs (AMD EPYC), summing to 2.9 min.", "PBE single point, 90 runs (64 atoms, spin-polarised): from 20 s to 3.9 min (both of those: 50 k-points, light settings) on 16 vCPUs, summing to 96 min.", "PBE relaxation, 15 runs (64 atoms, spin-polarised): from 63 s (98 k-points, 5 steps) to 8.0 min (98 k-points, 8 steps) on 16 vCPUs, summing to 51 min.", "PBE single point, 2 runs (64 atoms, 50 k-points, spin-polarised, light settings): 55 s to 19 min each on 16 vCPUs (AMD EPYC).", "PBE single point, 13 runs (spin-polarised, light settings): from 2.1 min (64 atoms, 50 k-points) to 44 min (128 atoms, 25 k-points) on 32 vCPUs, summing to 1.9 h.", "PBE single point, with its SCF unconverged, 2 runs (64 atoms, 50 k-points, spin-polarised, light settings): 7.7 to 92 min each on 16 vCPUs.", "PBE single point with band energies (64 atoms, 243 k-points, bands at 68 k-points, spin-polarised): 4.6 min on 16 vCPUs (AMD EPYC).", "Together these used 134 vCPU-hours."]}}